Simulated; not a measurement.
{"formula": "Sr3Rh4Pb13", "space_group": "Pm-3n", "property": "plasma frequency and Fermi velocity", "method": {"name": "r²SCAN", "program": "The DFT code and BoltzTraP2 26.3.1", "known_error": "In our tests on 28 metals, its plasma frequencies missed the measured ones by 13% in the median and were mostly too high, most of all in the magnets Fe and FeSn, at 1.7 and 2.6 times the measured."}, "notes": ["BoltzTraP2 interpolated the bands from 3080 irreducible k-points. The sums over the Fermi surface are at 300 K, without spin–orbit coupling. The plasma frequency is Drude's, unscreened. All electrons are taken to have one mean free path λ, which isn't calculated. Correlations that make electrons heavier are left out."], "values": {"plasma_frequency_eV": 2.27, "rms_fermi_velocity_1e5_m_per_s": 3.35, "resistivity_times_mean_free_path_1e-16_ohm_m2": 35.9}, "structure": {"cell": {"a": 10.193}, "sites": [["Sr", "6c", 0.25, 0, 0.5], ["Rh", "8e", 0.25, 0.25, 0.25], ["Pb", "2a", 0, 0, 0], ["Pb", "24k", 0, 0.1559, 0.3019]], "relaxed_in": "r²SCAN", "starting_structure": "a measured one from the Crystallography Open Database"}, "ground_state": {"method": "r²SCAN", "program": "dft", "energy_above_hull_meV_per_atom": 0, "magnetic_order": "none"}, "notes_on_the_results": {"notes": ["On their own k-mesh, these sums have 0.47 states per eV and atom at the Fermi level."]}, "run_times": {"this_property": ["r²SCAN single point with band energies, 27 runs (40 atoms, 54 k-points): from 29 s (bands at 10 k-points) to 17 min (bands at 513 k-points) on 16 vCPUs, summing to 2.6 h.", "BoltzTraP2, band interpolation and Boltzmann transport, 8 runs (40 atoms, 12 bands): from 2 s (10 irreducible k-points) to 2.3 min (3,080 irreducible k-points) on 4 vCPUs, summing to 3.0 min.", "Together these used 42 vCPU-hours."]}}